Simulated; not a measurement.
{"subject": "Diffusion of one Pt adatom on Si(111), with one H on each top Si atom", "series": ["Adatoms on Si(111), with one H on each top Si atom, in which the adatom changes"], "substrate": "The cell has H₁₈Si₅₄ and one adatom, in 11.53 × 11.53 Å at 120°, and is 25.5 Å high. The slab was cut from the bulk crystal, with 3 bilayers and an H-capped back. The lowest bilayer and its H are held. Its lattice constants are r²SCAN+rVV10's. The clean slab was relaxed in each semilocal method, also from one random shake, which found nothing lower by over 0.02 eV.", "method": {"r²SCAN+rVV10": "Plane-wave PAW in the DFT code, with a cutoff of 570 eV (the middle of a smooth one), 2 × 2 k-points centred on Γ, Gaussian smearing of 0.01 eV extrapolated to zero, and a dipole correction. Spin is collinear, with a free moment. Each site and saddle is converged to 0.03 eV/Å on DFT's own forces, and each saddle's DFT curvature along its path is negative or nearly zero, unless a doubt says otherwise. Forces had an SCF tolerance of 1e-6 eV an atom, which is looser than the default. Each energy had the default, and the program's search for lower electronic states.", "rev-vdW-DF2": "Converged in the same way in the same cell, with a cutoff of 510 eV. Its points began at r²SCAN+rVV10's, and it had no search of its own for other sites or paths.", "PBEsol": "Converged in the same way in the same cell, with a cutoff of 510 eV. Its points began at r²SCAN+rVV10's, and it had no search of its own for other sites or paths.", "HSE06+D3(BJ)": "Single points on r²SCAN+rVV10's structures, at 510 eV, with the search for lower electronic states. D3 has its published weights, under which its coefficients can jump along a path, so the barriers are HSE06's without it. Only each route's highest saddle was repeated.", "search": "The learned potential PET-MAD-S v1.6.0, corrected to this case's 87 r²SCAN+rVV10 points, proposed the structures. From 8 unlike places it found 9 sites and traced 9 paths between sites. Exchange with the surface's atoms isn't covered. Every energy here is DFT's, but which sites a saddle joins, and the stability of each point in other directions, rest on that corrected potential. Two uncorrected potentials also relaxed starts on and between the surface's caps. DFT tried 1 proposal of theirs, which gave no site under the lowest until then. Its last rounds also let routes stop at minima beneath the surface that lie above the lowest site, and those then count among its sites.", "left_out": "The energies have no zero-point or thermal part, and no spin–orbit coupling. The cell is neutral, and the surface has no defects but those named."}, "known_errors": ["Against 87 measured barriers on flat faces, mostly of metals, r²SCAN+rVV10's median error is 26% (0.08 eV), more often too high than too low, which misses our mark of 20%. Between cases that share an adatom or a substrate and differ by over 0.1 eV, it has the right order in 169 of 186 pairs, with a mean error of 47% of the mean difference. The measurements have errors too, and those of different laboratories sometimes differ severalfold. Only 9 of them aren't on metals (Ge(001), Si(001), TiO2(110), graphene), and there the median error is 31% (0.09 eV), or 26% in PBEsol.", "Against 26 measured adsorption energies of metal atoms, nearly all on metals, r²SCAN+rVV10's median error is 26% (0.53 eV; always guessing the measured median gives 15%), and it binds too strongly in 21. That misses our mark of 10%.", "A harder search from other starts, begun on another potential, was made for 19 random cases of this sort (4 slower ones, on the less symmetric faces above all, had not ended, and may do worse). It changed 1 of 18 barriers by over 0.03 eV (+0.12 eV), and 3 more had a value in only one of the searches. Rearranged structures are only met by chance, and it met one over 0.1 eV below the usual search's lowest in 4 of those cases. In one its lowest site was 0.1 eV (3%) lower.", "Thicker or wider slabs of this sort weren't tried with an adatom."], "meanings": "An adsorption energy is from the clean slab and the free atom, and is negative where the atom binds. A barrier for hopping is the highest saddle on the lowest route that was found from the adatom's lowest site to a copy of it, less that site's energy. A structure counts as rearranged, and not as a site, if an atom of the slab has left its place, or if the adatom lies over 2 Å below where it would touch the slab from above (by covalent radii). Hydrogen isn't counted in that height, and at a site the hydrogens may have turned, and one may have left its atom, by up to 4.2 Å.", "doubts": ["Some of these results are doubtful; see the notes after them."], "energies_eV": {"barrier for hopping, in the easiest direction": {"r²SCAN+rVV10": 0.475, "rev-vdW-DF2": 0.394, "PBEsol": 0.283, "HSE06": 0.515}, "adsorption energy": {"r²SCAN+rVV10": -4.919, "rev-vdW-DF2": -4.594, "PBEsol": -5.52, "HSE06+D3(BJ)": -4.627}, "adsorption energy in a structure with a surface bond to H opened": {"r²SCAN+rVV10": -4.643, "rev-vdW-DF2": -4.484, "PBEsol": -5.258}}, "agreement_between_methods": ["The barrier for hopping spans 0.232 eV among these 4 methods, or 56% of their mean size.", "The adsorption energy spans 0.926 eV among these 4 methods, or 19% of their mean size.", "The adsorption energy in a structure with a surface bond to H opened spans 0.774 eV among these 3 methods, or 16% of their mean size.", "They agree on the sign of each energy that more than one of them gives."], "rates_per_second": {"about": "At 25, 100, 250 and 400 °C, for crossing one copy of that saddle from the site that its barrier counts from, by transition-state theory with no tunnelling or recrossing. Every method takes r²SCAN+rVV10's prefactors, which treat the adatom alone, on a held slab, as a quantum harmonic oscillator. The prefactors haven't been checked against measurements, and an error of 0.1 eV in a barrier changes a rate 49-fold at 25 °C and 5.6-fold at 400 °C.", "hopping, in the easiest direction": {"prefactor": "3.2e12, 3.2e12, 3.2e12, 3.1e12 (from vibrations of 1.9, 3.8 and 3.8 THz at the site, and 2.9 and 3.0 THz across the saddle)", "r²SCAN+rVV10": "3.0e4, 1.2e6, 8.4e7, 8.7e8", "rev-vdW-DF2": "7.0e5, 1.5e7, 5.0e8, 3.5e9", "PBEsol": "5.2e7, 4.8e8, 5.9e9, 2.4e10", "HSE06": "6.3e3, 3.5e5, 3.4e7, 4.4e8", "fastest_over_slowest": "8.3e3, 1.4e3, 1.7e2, 55"}}, "routes_in_r²SCAN+rVV10": {"barrier for hopping, in the easiest direction": "Routes of this height span the whole plane. On the corrected potential one of them has 4 moves, of 2.0, 2.0, 2.0 and 2.0 Å, and advances by (-1.9, 3.3) Å. It stops at a minimum beneath the surface. "}, "sites_and_saddles_in_r²SCAN+rVV10": {"lowest site": {"nearest_neighbours_A": "3 Si at 2.39, 3 Si at 2.41", "height_over_the_clean_slab's_outermost_atom_A": -1.55, "most_displaced_atom_of_the_slab": "H, by 0.41 Å", "adatom's_Hirshfeld_moment_muB": 0.0, "highest_filled_and_lowest_empty_level_at_the_sampled_k_points_from_the_vacuum_eV": {"r²SCAN+rVV10": [-4.59, -3.8], "HSE06+D3(BJ)": [-4.76, -3.56]}, "atoms_around_the_adatom_A": "Pt 0.00 0.00 0.00; Si 2.07 1.19 0.15; Si 0.00 -2.39 0.15; Si -2.07 1.19 0.15; Si 2.01 -1.16 -0.65; Si 0.00 2.32 -0.65; Si -2.01 -1.16 -0.65; H 2.27 1.31 1.62; H 0.00 -2.63 1.62; H -2.27 1.31 1.62; Si 1.93 -1.11 -3.01; Si -1.93 -1.11 -3.01; Si 0.00 2.23 -3.01; Si 0.00 0.00 -3.81"}, "saddle of the hop": {"energy_over_the_lowest_site_eV": 0.475, "place": "beneath the surface", "nearest_neighbours_A": "1 Si at 2.38, 1 Si at 2.39, 1 Si at 2.49, 1 Si at 2.52, 1 Si at 2.58, 1 Si at 2.71, 1 Si at 2.72, 1 Si at 2.75, 1 Si at 2.76", "height_over_the_clean_slab's_outermost_atom_A": -3.98, "most_displaced_atom_of_the_slab": "Si, by 0.18 Å", "adatom's_Hirshfeld_moment_muB": 0.0, "highest_filled_and_lowest_empty_level_at_the_sampled_k_points_from_the_vacuum_eV": {"r²SCAN+rVV10": [-4.73, -4.09], "HSE06+D3(BJ)": [-4.93, -3.84]}, "adatom's_rough_share_of_the_motion_along_the_path": 0.81, "atoms_around_the_adatom_A": "Pt 0.00 0.00 0.00; Si -0.19 -2.27 -0.68; Si 1.87 1.33 -0.66; Si 1.78 -1.01 -1.43; Si -2.11 1.25 -0.55; Si -0.24 0.17 2.57; Si -0.23 -2.08 1.72; Si -2.10 -1.02 -1.40; Si 1.71 1.28 1.73; Si -0.15 2.37 -1.40; Si -2.18 1.29 1.84; H -0.12 0.08 4.06"}, "other site 1, beneath the surface": {"energy_over_the_lowest_site_eV": 0.125, "place": "beneath the surface", "nearest_neighbours_A": "2 Si at 2.38, 1 Si at 2.39, 3 Si at 2.40", "height_over_the_clean_slab's_outermost_atom_A": -4.84, "most_displaced_atom_of_the_slab": "Si, by 0.17 Å", "adatom's_Hirshfeld_moment_muB": 0.0, "highest_filled_and_lowest_empty_level_at_the_sampled_k_points_from_the_vacuum_eV": {"r²SCAN+rVV10": [-4.54, -3.76]}, "atoms_around_the_adatom_A": "Pt 0.00 0.00 0.00; Si -2.05 1.18 0.32; Si 2.05 1.18 0.32; Si 0.00 -2.36 0.32; Si 0.00 2.33 -0.55; Si 2.02 -1.17 -0.55; Si -2.02 -1.17 -0.55; Si 0.00 0.00 3.35; Si -1.95 1.13 2.67; Si 0.00 -2.26 2.67; Si 1.96 1.13 2.67; Si 0.00 2.22 -2.90; Si 1.92 -1.11 -2.90; Si -1.92 -1.11 -2.90; Si 0.00 0.00 -3.68"}, "other site 2, beneath the surface": {"energy_over_the_lowest_site_eV": 0.188, "place": "beneath the surface", "nearest_neighbours_A": "1 Si at 2.38, 2 Si at 2.40, 2 Si at 2.41, 1 Si at 2.42", "height_over_the_clean_slab's_outermost_atom_A": -3.32, "most_displaced_atom_of_the_slab": "H, by 0.27 Å", "adatom's_Hirshfeld_moment_muB": 0.0, "highest_filled_and_lowest_empty_level_at_the_sampled_k_points_from_the_vacuum_eV": {"r²SCAN+rVV10": [-4.55, -3.69]}, "atoms_around_the_adatom_A": "Pt 0.00 0.00 0.00; Si -0.92 -0.53 -2.14; Si 1.15 -1.70 1.24; Si -0.90 1.84 1.24; Si 1.12 -1.70 -1.29; Si -0.91 1.82 -1.29; Si 1.12 0.65 2.04; Si -2.70 -1.56 1.08; Si -0.84 -2.76 1.91; Si -2.80 0.65 1.91; Si -2.80 -1.62 -1.28; Si 2.93 1.69 -1.23; Si 3.00 1.73 1.16; H 0.90 0.52 3.50; Si 2.99 -0.51 -2.07; Si 1.05 2.85 -2.07"}, "other site 3": {"energy_over_the_lowest_site_eV": 0.445, "nearest_neighbours_A": "1 H at 1.71, 1 H at 1.72, 2 Si at 2.39, 1 Si at 2.47", "height_over_the_clean_slab's_outermost_atom_A": -0.13, "most_displaced_atom_of_the_slab": "H, by 0.27 Å", "adatom's_Bader_charge_e": -0.61, "adatom's_Hirshfeld_moment_muB": 0.0, "highest_filled_and_lowest_empty_level_at_the_sampled_k_points_from_the_vacuum_eV": {"r²SCAN+rVV10": [-5.02, -3.75]}, "atoms_around_the_adatom_A": "Pt 0.00 0.00 0.00; H 0.71 1.54 0.27; H -0.98 -1.39 0.26; Si 0.81 1.69 -1.48; Si -1.06 -1.55 -1.48; Si 0.91 -0.53 -2.24; H 2.76 -1.60 0.09; H -3.00 1.73 0.13; Si 2.80 -1.62 -1.41; Si -3.00 1.73 -1.37; Si -1.10 2.85 -2.15; Si -3.02 -0.48 -2.15"}, "structure with a surface bond to H opened": {"found": "Apart from the search, by a relaxation that began with the atom inside such a bond. Here one Si–H bond has gone from 1.50 to 3.04 Å, with that H 1.59 Å from the adatom. Any other method relaxed this structure.", "nearest_neighbours_A": "1 H at 1.59, 1 H at 1.83, 1 Si at 2.30, 1 Si at 2.35, 1 Si at 2.44", "height_over_the_clean_slab's_outermost_atom_A": -0.2, "most_displaced_atom_of_the_slab": "H, by 1.79 Å, with its neighbours 1 Pt at 1.59 Å", "adatom's_Hirshfeld_moment_muB": 0.0, "atoms_around_the_adatom_A": "Pt 0.00 0.00 0.00; H -0.07 0.74 1.41; H -1.01 -1.49 0.33; Si 0.90 1.64 -1.33; Si -1.03 -1.64 -1.34; Si 1.03 -0.58 -2.14; H 2.84 -1.68 0.18; H -2.95 1.68 0.20; Si -2.92 1.66 -1.29; Si -1.00 2.77 -2.08; Si 2.89 -1.71 -1.32; Si -2.96 -0.55 -2.07"}}, "clean_surface": {"band_edges_on_a_Γ_centred_3x3_mesh_from_the_vacuum_eV": {"r²SCAN+rVV10": [-4.92, -3.63], "HSE06+D3(BJ)": [-5.15, -3.44]}, "the_same_at_the_k_points_of_the_adatom's_runs,_which_can_miss_the_edges": {"r²SCAN+rVV10": [-4.92, -3.63], "HSE06+D3(BJ)": [-5.15, -3.44]}}, "free_atom": {"moment_muB": {"r²SCAN+rVV10": 2.0, "rev-vdW-DF2": 2.0, "PBEsol": 2.0, "HSE06+D3(BJ)": 2.0}, "has_fractional_occupations_in": ["rev-vdW-DF2", "PBEsol"]}, "notes_on_the_results": {"doubts": ["The search's lowest site opens no bond of the surface's caps. A separate start, with the atom inside one of the surface's bonds to H, ended with one Si–H bond open, 0.28 eV higher in r²SCAN+rVV10. That is only a local minimum, and other such structures, which can be far lower, weren't sought.", "At the lowest site the atom lies within the top layers, with six or more of their atoms around it, so it is no ordinary adatom.", "The saddle of the hop lies beneath the surface."]}, "run_times": ["r²SCAN+rVV10 relaxation of a clean slab (72 atoms): 49 s on 16 vCPUs (AMD EPYC).", "search for sites and paths on the learned potential PET-MAD-S v1.6.0 (73 atoms): 738 s on 8 vCPUs (AMD EPYC).", "r²SCAN+rVV10 single points that steer the search in the DFT code, 19 runs (73 atoms): 54 to 275 s each on 16 vCPUs (AMD EPYC, Intel Xeon, Intel Xeon 6975P-C).", "search for sites and paths on the learned potential PET-MAD-S v1.6.0, corrected to the DFT points so far, 9 runs (73 atoms): 353 to 1,561 s each on 8 vCPUs (AMD EPYC).", "search for sites and paths on the learned potential PET-MAD-S v1.6.0, corrected to the DFT points so far, 2 runs (73 atoms): 493 to 1,016 s each on 16 vCPUs (AMD EPYC, Intel Xeon).", "r²SCAN+rVV10 points that settle a minimum, and its search for lower states, in the DFT code, 4 runs (73 atoms): 212 to 454 s each on 16 vCPUs (AMD EPYC, Intel Xeon 6975P-C).", "r²SCAN+rVV10 points that settle a saddle, and its search for lower states, in the DFT code, 10 runs (73 atoms): 312 to 537 s each on 16 vCPUs (AMD EPYC, Intel Xeon, Intel Xeon 6975P-C).", "search for sites between the caps, on the learned potential PET-MAD-S v1.6.0 (73 atoms): 45 s on 16 vCPUs (Intel Xeon).", "search for sites between the caps, on the learned potential PET-OMat-S v1.0.0 (73 atoms): 52 s on 16 vCPUs (AMD EPYC).", "r²SCAN+rVV10 single point of a clean slab, with the search for lower states, in the DFT code (72 atoms): 104 s on 16 vCPUs (AMD EPYC).", "r²SCAN+rVV10 states of a free atom in the DFT code (1 atoms): 323 s on 8 vCPUs (AMD EPYC).", "r²SCAN+rVV10 single point of a clean slab, for its band edges, in the DFT code (72 atoms): 6 s on one H200.", "r²SCAN+rVV10 points that settle a minimum, and its search for lower states, in the DFT code, 2 runs (73 atoms): 65 to 70 s each on one H100.", "rev-vdW-DF2 relaxation of a clean slab, 2 runs (72 atoms): 23 to 64 s each on 16 vCPUs (AMD EPYC).", "rev-vdW-DF2 points that settle a minimum, and its search for lower states, in the DFT code (73 atoms): 32 s on one H100.", "PBEsol relaxation of a clean slab, 2 runs (72 atoms): 12 to 44 s each on 16 vCPUs (AMD EPYC).", "PBEsol points that settle a minimum, and its search for lower states, in the DFT code (73 atoms): 32 s on one H100.", "r²SCAN+rVV10 single points for the adatom's vibrations in the DFT code, 2 runs (73 atoms): 146 to 170 s each on 16 vCPUs (Intel Xeon).", "rev-vdW-DF2 single point of a clean slab, with the search for lower states, in the DFT code (72 atoms): 39 s on 16 vCPUs (AMD EPYC).", "rev-vdW-DF2 states of a free atom in the DFT code (1 atoms): 52 s on 8 vCPUs (AMD EPYC).", "rev-vdW-DF2 points that settle a minimum, and its search for lower states, in the DFT code, 3 runs (73 atoms): 137 to 353 s each on 16 vCPUs (Intel Xeon).", "rev-vdW-DF2 points that settle a saddle, and its search for lower states, in the DFT code, 2 runs (73 atoms): 217 to 337 s each on 16 vCPUs (AMD EPYC, Intel Xeon).", "PBEsol single point of a clean slab, with the search for lower states, in the DFT code (72 atoms): 54 s on 16 vCPUs (AMD EPYC).", "PBEsol states of a free atom in the DFT code (1 atoms): 22 s on 8 vCPUs (AMD EPYC).", "PBEsol points that settle a minimum, and its search for lower states, in the DFT code, 3 runs (73 atoms): 146 to 191 s each on 16 vCPUs (Intel Xeon).", "PBEsol points that settle a saddle, and its search for lower states, in the DFT code, 2 runs (73 atoms): 179 to 228 s each on 16 vCPUs (Intel Xeon).", "HSE06+D3(BJ) single point of a clean slab, with the search for lower states, in the DFT code (72 atoms): 23 s on one H100.", "HSE06+D3(BJ) states of a free atom in the DFT code (1 atoms): 70 s on 8 vCPUs (AMD EPYC).", "HSE06+D3(BJ) single point of a clean slab, for its band edges, in the DFT code (72 atoms): 10 s on one H100.", "HSE06+D3(BJ) single points, with the search for lower states, in the DFT code (73 atoms): 35 s on one H100."]}